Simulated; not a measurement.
{"formula": "Ca3MnI8", "space_group": "R-3m", "property": "Bader charges", "method": {"name": "r²SCAN+U+rVV10 (U = 1.7 eV on Mn), with Bader's analysis of the density", "program": "our DFT code", "known_error": "In our tests on over 100 crystals, our DFT code's and VASP's mean charges of an element differed by 0.01 e in the median, and by about 0.3 e at most, in perchlorates, where our DFT code's match a calculation with all the electrons."}, "notes": ["A Bader charge is not an oxidation state: in a salt it's usually smaller, and in an alloy it also counts how the atoms share the space.", "Our own script averages the atoms' charges, and gives any maximum of the density on a bond between two like atoms of a non-metal or metalloid to those atoms.", "The values leave out spin–orbit coupling.", "The remaining notes are on the crystal's structure and ground state.", "In our tests on five chlorides and bromides, the gap in r²SCAN with a U was up to 1.5 eV too narrow.", "With spin–orbit coupling a gap in r²SCAN+U+rVV10 is usually too narrow, so it needn't be nearer the real one than the gap without.", "r²SCAN+U+rVV10 can choose the wrong magnetic order, or give one to a crystal that really has none."], "caution": "The crystal's structure or ground state is in some doubt; see the notes after the results.", "values": {"mean_charges_e": {"Ca": 1.51, "Mn": 1.23, "I": -0.72}, "mean_basin_volumes_Å3": {"Ca": 14.4, "Mn": 14.1, "I": 50.6}}, "structure": {"cell": {"a": 8.782, "c": 20.956}, "sites": [["Ca", "9d", 0.5, 0, 0.5], ["Mn", "3b", 0, 0, 0.5], ["I", "6c", 0, 0, 0.252], ["I", "18h", 0.1581, 0.8419, 0.5824]], "relaxed_in": "r²SCAN+U+rVV10 (U = 1.7 eV on Mn)", "starting_structure": "a calculated one from the Alexandria database"}, "ground_state": {"method": "r²SCAN+U+rVV10", "program": "our DFT code", "energy_above_hull_meV_per_atom": 12, "magnetic_order": "antiferromagnetic"}, "notes_on_the_results": {"notes": ["The remaining notes are on the crystal's structure and ground state.", "The crystal's relaxation began in space group C2/m with 12 atoms in the primitive cell, and ended within 0.03 Å of the higher symmetry of space group R-3m.", "The spins lie 8.6 Å or more apart and hardly couple, so they would be paramagnetic at all but the lowest temperatures.", "The ground state's band edges weren't searched for again with spin–orbit coupling, so its gap with that may be too wide."]}, "run_times": {"this_property": ["Our DFT code, r²SCAN+U+rVV10 single point with Bader charges (24 atoms, 48 k-points, spin-polarised): 2.4 min on 16 vCPUs (Intel Xeon)."]}}